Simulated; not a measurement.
{"formula": "TlBe2(BO3)F2", "space_group": "R32", "property": "electric field gradients and quadrupole couplings", "method": {"name": "r²SCAN", "program": "dft", "known_error": "In our tests on 74 crystals, 83 quadrupole couplings of various elements lay typically 10% from the measured ones, and within 25% four times in five, though small ones can be far off."}, "notes": ["The gradients are for atoms at rest. Vzz is the tensor's principal value of largest size. A coupling is the size of eQVzz/h, for the isotope's tabulated quadrupole moment Q (Stone, IAEA, INDC(NDS)-0833, 2021).", "Spin–orbit coupling is left out, which can move the gradients at and beside Tl. In our tests it moved some heavy elements' by next to nothing, and Bi's in Bi₂Se₃ by over half.", "We haven't compared a gradient at Tl with measurement, so the known error doesn't cover it.", "The remaining notes are on the crystal's structure and ground state.", "The gap in r²SCAN is typically 20 to 30% too narrow, by our tests.", "With spin–orbit coupling a gap in r²SCAN is usually too narrow, so it needn't be nearer the real one than the gap without."], "values": {"sites": {"Tl": {"Vzz_1e21_V_per_m2": 7.05, "asymmetry": 0.0}, "Be": {"Vzz_1e21_V_per_m2": -0.125, "asymmetry": 0.0, "isotope": "9Be", "quadrupole_coupling_size_MHz": 0.16, "highest_NQR_line_MHz": 0.08}, "B": {"Vzz_1e21_V_per_m2": 2.62, "asymmetry": 0.0, "Vzz_axis": "along c", "isotope": "11B", "quadrupole_coupling_size_MHz": 2.57, "highest_NQR_line_MHz": 1.28}, "O": {"Vzz_1e21_V_per_m2": 5.98, "asymmetry": 0.6, "isotope": "17O", "quadrupole_coupling_size_MHz": 3.7, "highest_NQR_line_MHz": 1.05}, "F": {"Vzz_1e21_V_per_m2": 4.9, "asymmetry": 0.0}}}, "structure": {"cell": {"a": 4.439, "c": 19.669}, "sites": [["Tl", "3a", 0, 0, 0], ["Be", "6c", 0, 0, 0.195], ["B", "3b", 0, 0, 0.5], ["O", "9e", 0.3088, 0, 0.5], ["F", "6c", 0, 0, 0.273]], "relaxed_in": "r²SCAN", "starting_structure": "a measured one from the Crystallography Open Database"}, "ground_state": {"method": "r²SCAN", "program": "dft", "energy_above_hull_meV_per_atom": 0, "magnetic_order": "none"}, "notes_on_the_results": {"notes": ["By Löwdin's projections, B's p orbital along the axis of Vzz holds 0.50 electrons, and the two across it 0.62 each on average. These counts move charge from anions to cations, so they compare only between sites with like neighbours, and to about 0.03 electron. In our tests an imbalance of under 0.2 electron followed the gradient poorly."]}, "run_times": {"this_property": ["r²SCAN single point with electric field gradients (9 atoms, 392 k-points): 6 s on 4 vCPUs (AMD EPYC).", "r²SCAN single point (9 atoms, 392 k-points): 7 s on 4 vCPUs (AMD EPYC).", "Together these used 52 vCPU-seconds."]}}